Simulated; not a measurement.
{"step": "CHCHCCH* → C2H2* + CHC*", "face": "Ir(100)", "about": "Part of a network of reactions for the thermal atomic layer deposition of Ir on itself. The slab was cut from the crystal at rev-vdW-DF2's lattice (a = 3.859 Å), and is 7.7 Å thick, with its lowest 60% of atoms held. In rev-vdW-DF2 its surface energy is 22% above that of the lowest face that was tried, (111). In rev-vdW-DF2's tests of this slab with Cl, CO and an adatom, a finer k-mesh than the energies' moved an energy of adsorption by up to 0.009 eV (0.5%), a wider cell (where the site was the same) by 0.02 eV (0.9%), and more held layers by 0.06 eV (3.3%), where the percentages are of those energies' mean size. This face is as it was cut. A real clean Ir(100) takes on a denser, nearly hexagonal top layer, which many adsorbates undo, and which wasn't calculated.", "method": "Plane-wave PAW DFT in our DFT code. rev-vdW-DF2 made the structures and vibrations, from starts that learned potentials proposed, and r²SCAN+rVV10, optB88-vdW and RPBE are single points on those structures. optB88-vdW is close kin to rev-vdW-DF2, so their agreement shows little, and RPBE has no dispersion, so it binds large fragments too weakly. A star marks what is adsorbed. Each fragment is alone in its cell on a clean face, where a film that grows is crowded and rough. Energies are electronic, with no zero-point energy unless they say so. The slab is Ir80, with its lowest 48 atoms held, in a cell of 1.19 nm² by 25 Å, with a dipole correction. Its k-mesh is 2×2 shifted for structures and 3×3 shifted for energies, which are extrapolated from a Gaussian smearing of 0.2 eV. Each energy had a search for lower electronic states. rev-vdW-DF2's also tested for a magnet, and the other methods have spin only where it found one. Wavenumbers are with the slab held still, so by the reduced mass the stretch of a bond to one of its atoms is too low, by up to about half where that atom is much the lighter. Reactants and products are each at their lowest found, and apart, from runs that aren't among those timed here. Atoms count as bonded within 1.22 times the sum of their covalent radii plus 0.1 Å, and hollows of different stacking aren't told apart.", "search": "The learned potential PET-MAD began 18 scans and 40 guesses with the bonds half made, and refined the lowest, which it also tried at 24 other places. Another learned potential climbed from 32 copies of the lowest tops. DFT tried 2 of the lowest paths, and a lower one may exist. Moves between sites and conformers are taken to be faster than the step. One calculator jumped between all these structures, which is the likely cause of any warning on its trajectory's energy.", "known_errors": ["Against 15 barriers of small molecules on Ru, Rh, Ir and NiAl, derived from measurements (three are those of functionals that match molecular beams, one of them RPBE), the mean absolute error was 0.41 eV (46% of the mean size) in rev-vdW-DF2, 0.50 (55%) in r²SCAN+rVV10, 0.35 (39%) in optB88-vdW and 0.16 (18%) in RPBE. On average rev-vdW-DF2 put the 7 from the gas 0.56 eV (77%) too low, the 5 splittings on the surface 0.29 eV (31%) too low and the 3 recombinations 0.28 eV (22%) too high. In rev-vdW-DF2, 29 differences between them of over 0.2 eV (0.87 on average) were 58% off, and 86% had the right sign. So rev-vdW-DF2 missed our pass mark (0.2 eV and 25%, with differences under 50% off and 85% right in sign). RPBE met it. Trends between faces are barely tested. No measured case had a halogen, a precursor or a large ligand, or was on Mo or a silicide.", "A random 162 steps were searched again on PET-MAD alone, about three times as hard and from another seed. In rev-vdW-DF2 its top was over 0.1 eV lower (about 14% of a typical barrier) in 24, and that much higher in 11. Only 10 of the lower ones were converged saddles that lead to the products, and those were at most 0.5 eV lower.", "As a test of the program alone, VASP made r²SCAN+rVV10 single points on the same structures for 1099 steps of smaller fragments without spin. Its barriers differed from our DFT code's by a mean 0.004 eV (0.6% of their mean size), and by at most 0.03."], "outcome": "The top is a saddle that was converged on DFT's forces, with a negative curvature along its mode. DFT relaxations from its two sides gave the structures before and after it. Those could stop at 0.05 eV/Å, so either may be a shelf and no true minimum.", "top_above_the_reactants_eV": {"rev-vdW-DF2": 1.2, "r²SCAN+rVV10": 1.23, "optB88-vdW": 1.21, "RPBE": 1.21, "range": "0.03 eV, 2% of their mean size (0.03 eV without RPBE)"}, "reaction_energy_eV": {"rev-vdW-DF2": -0.27, "r²SCAN+rVV10": -0.34, "optB88-vdW": -0.25, "RPBE": -0.29, "range": "0.09 eV, 31% of their mean size (0.09 eV without RPBE)", "signs": "agree"}, "rates": {"about": "By transition-state theory, at kT/h over the highest in free energy of the top and the two sides, with no tunnelling, diffusion or count of equivalent paths. Where two fragments meet, a constant is per site, and is to be multiplied by both coverages. The adsorbate's atoms vibrate harmonically on a rigid slab, with imaginary modes and those under 50 cm⁻¹ raised to that, which understates the entropy of what is loosely bound.", "°C": [200, 300, 400], "forward": {"rev-vdW-DF2_zero_point_change_to_the_top_eV": -0.08, "rev-vdW-DF2_prefactor_over_the_top_at_300_°C_per_s": "1.2e+13", "log10_rate_constant_per_s": {"rev-vdW-DF2": [1.0, 3.2, 4.7], "r²SCAN+rVV10": [0.8, 3.0, 4.5], "optB88-vdW": [0.9, 3.1, 4.7], "RPBE": [1.0, 3.2, 4.7], "range": [0.2, 0.2, 0.2], "range_without_RPBE": [0.2, 0.2, 0.2]}}, "backward": {"rev-vdW-DF2_zero_point_change_to_the_top_eV": 0.0, "rev-vdW-DF2_prefactor_over_the_top_at_300_°C_per_s": "5.1e+12", "log10_rate_constant_per_s": {"rev-vdW-DF2": [-2.9, -0.2, 1.7], "r²SCAN+rVV10": [-4.0, -1.0, 1.0], "optB88-vdW": [-2.8, -0.1, 1.8], "RPBE": [-3.3, -0.5, 1.5], "range": [1.2, 0.9, 0.8], "range_without_RPBE": [1.2, 0.9, 0.8]}}}, "in_rev-vdW-DF2": {"apart": {"CHCHCCH*": "C to 2 Ir (×3); C to 1 Ir", "C2H2*": "C to 2 Ir (×2)", "CHC*": "C to 2 Ir (×2)"}, "along_the_path": {"before": {"eV_against_the_top_on_the_structures_mesh": -1.2, "parting_C3–C4_Å": 1.44, "bonded": "C to 2 Ir (×3); C to 1 Ir"}, "top": {"eV_against_the_top_on_the_structures_mesh": 0.0, "parting_C3–C4_Å": 1.99, "bonded": "C to 2 Ir (×4)"}, "after": {"eV_against_the_top_on_the_structures_mesh": -0.86, "parting_C3–C4_Å": 2.87, "bonded": "C to 2 Ir (×3); C to 4 Ir"}}, "at_the_top": {"bonds_to_the_slab_Å": {"C1–Ir(s)": [2.13, 2.14], "C3–Ir(s)": [1.96, 2.03], "C4–Ir(s)": [2.1, 2.41], "C6–Ir(s)": [2.05, 2.15]}, "own_bonds_Å": {"C1–H2": 1.1, "C1–C3": 1.44, "C4–H5": 1.1, "C4–C6": 1.43, "C6–H7": 1.1}, "bader_charge_e": -0.66, "bader_charges_e": {"C1": -0.23, "H2": 0.1, "C3": -0.27, "C4": -0.17, "H5": 0.08, "C6": -0.24, "H7": 0.07}, "work_function_eV": {"clean": 5.81, "with_it": 5.2}, "d_band_centre_of_the_bonded_atoms_when_clean_eV": -2.02, "largest_move_of_a_slab_atom_Å": 0.14, "wavenumbers_cm-1": "527i 209 325 330 373 450 473 509 530 603 695 754 851 1002 1039 1081 1151 1168 2989 3025 3028", "structure_Å": "C1 0.00 0.00 1.56; H2 -0.03 -0.45 2.56; C3 0.12 1.41 1.30; C4 -0.77 3.14 1.75; H5 -1.35 3.01 2.68; C6 0.06 4.29 1.60; H7 0.15 4.94 2.48; Ir(s) -1.34 -0.72 0.07; Ir(s) 1.37 -0.73 0.08; Ir(s) -1.42 2.00 0.11; Ir(s) 1.50 2.00 0.05; Ir(s) -1.40 4.77 0.10; Ir(s) 1.38 4.70 0.09"}}, "run_times": ["a search for a fragment's poses with the learned potential PET-MAD (87 atoms): 929 s on 16 vCPUs (Intel Xeon).", "a search for a step's saddles with the learned potential PET-MAD (87 atoms): 1,282 s on 16 vCPUs (AMD EPYC).", "rev-vdW-DF2 search for a saddle and its ends in our DFT code, with the learned potential PET-MAD choosing the steps (87 atoms): 2,481 s on 16 vCPUs (Intel Xeon).", "rev-vdW-DF2 relaxation of a slab in our DFT code (80 atoms): 58 s on 16 vCPUs (Intel Xeon).", "rev-vdW-DF2 single point on a slab in our DFT code, with a search for lower electronic states, 3 runs (80 to 87 atoms): 29 to 641 s each on 16 vCPUs (AMD EPYC, Intel Xeon).", "r²SCAN+rVV10 single point on a slab in our DFT code, with a search for lower electronic states, 2 runs (80 to 87 atoms): 193 to 298 s each on 16 vCPUs (AMD EPYC, Intel Xeon).", "optB88-vdW single point on a slab in our DFT code, with a search for lower electronic states, 2 runs (80 to 87 atoms): 49 to 151 s each on 16 vCPUs (AMD EPYC, Intel Xeon).", "RPBE single point on a slab in our DFT code, with a search for lower electronic states, 2 runs (80 to 87 atoms): 56 to 120 s each on 16 vCPUs (AMD EPYC, Intel Xeon).", "searches for saddles and their ends with a learned potential, and not DFT (87 atoms): 9 s on one shared H100.", "rev-vdW-DF2 force constants of an adsorbate by finite differences in our DFT code, 2 runs (87 atoms): 607 to 660 s each on 16 vCPUs (AMD EPYC, Intel Xeon)."]}